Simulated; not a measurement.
{"formula": "Cs2HgTeBr6", "space_group": "Fm-3m", "property": "relaxed structure and formation energy", "method": {"name": "r²SCAN+rVV10", "program": "dft"}, "notes": ["A learned potential took the relaxation's first steps, and DFT finished it. No distortion of lower symmetry was looked for, except any that an order of spins or orbitals brings, so the crystal may be unstable against one.", "The values with spin–orbit coupling rest on a further run, with no atom moved. All the others leave it out.", "The hull is built from a list of measured and predicted phases of these elements, in the same method. Most of those were relaxed by a learned potential and then loosely by DFT, which in a few left the potential's cell as it was.", "The states at the Fermi level are averaged over about 0.1 eV.", "Our list of phases has no other structure of this formula, so none was compared."], "values": {"formation_energy_eV_per_atom": -1.07, "energy_above_hull_meV_per_atom": 95, "cohesive_energy_eV_per_atom": 2.44, "band_gap_eV": 0.0, "states_at_fermi_level_per_eV_per_atom": 0.03, "unenhanced_sommerfeld_coefficient_mJ_per_K2_per_mol_of_atoms": 0.08, "density_g_per_cm3": 4.81, "volume_Å3_per_atom": 37.05, "magnetic_order": "none", "formation_energy_with_spin_orbit_eV_per_atom": -1.068, "band_gap_with_spin_orbit_eV": 0.0, "states_at_fermi_level_with_spin_orbit_per_eV_per_atom": 0.03, "dimensions_of_bonding": 3, "is_polar": false, "nearest_neighbours_Å": {"Te–Br": 2.78, "Hg–Br": 2.92, "Cs–Br": 4.03}, "neighbours": {"Cs": "12 Br at 4.03 Å [CsBr₁₂ cuboctahedron]", "Hg": "6 Br at 2.92 Å [HgBr₆ octahedron]", "Te": "6 Br at 2.78 Å [TeBr₆ octahedron]", "Br": "1 Te at 2.78 Å, 1 Hg at 2.92 Å (Te–Br–Hg 180°) and 4 Cs at 4.03 Å"}, "lowest_mixture_of_other_formulas": [{"formula": "Cs2TeBr6", "space_group": "Fm-3m", "share_of_atoms": 0.6, "formation_energy_eV_per_atom": -1.253, "structure_is_from": "the Materials Project"}, {"formula": "CsHgBr3", "space_group": "C2/c", "share_of_atoms": 0.188, "formation_energy_eV_per_atom": -1.186, "structure_is_from": "the Materials Project"}, {"formula": "Hg3Te2Br2", "space_group": "I2_13", "share_of_atoms": 0.117, "formation_energy_eV_per_atom": -0.41, "structure_is_from": "the Materials Project"}, {"formula": "Cs7Hg3Br13", "space_group": "I4/mcm", "share_of_atoms": 0.096, "formation_energy_eV_per_atom": -1.494, "structure_is_by_analogy": true}], "energy_above_that_mixture_meV_per_atom": 95}, "structure": {"cell": {"a": 11.401}, "sites": [["Cs", "8c", 0.25, 0.25, 0.25], ["Hg", "4a", 0, 0, 0], ["Te", "4b", 0.5, 0.5, 0.5], ["Br", "24e", 0.2557, 0, 0]], "relaxed_in": "r²SCAN+rVV10", "before_relaxation": {"source": "a calculated one from the Open Quantum Materials Database", "space_group": "Fm-3m", "cell": {"a": 11.59}, "sites": [["Cs", "8c", 0.25, 0.25, 0.25], ["Hg", "4a", 0, 0, 0], ["Te", "4b", 0.5, 0.5, 0.5], ["Br", "24e", 0.2594, 0, 0]]}}, "notes_on_the_results": {"notes": ["Through its 6 Br, Hg shares corners with 6 Te. Through its 6 Br, Te shares corners with 6 Hg. That count leaves out Cs.", "The formation energy is relative to bcc Cs, solid Hg, trigonal Te and solid Br₂.", "No lower state came from starting with parallel spins.", "It has no gap, as the valence and conduction bands overlap, by at least 0.33 eV.", "With spin–orbit coupling it has no gap, as the valence and conduction bands touch. Without it there is none, as they overlap by at least 0.33 eV."], "on_the_method": {"known_error": "On compounds with a large volume per atom in our tests, it missed measured formation enthalpies by 0.06 eV per atom and volumes by 1.7% on average. Its competing phases and elements may have used any of our builds. Put on one zero, their energies agreed within 0.13 meV per atom in nine of ten, but about one magnetic run in fifty ended in another state."}}, "run_times": {"relaxation_and_ground_state": ["The learned potential PET-MAD, first guess at the structure, which DFT may not use (10 atoms): 14 s on 4 vCPUs (Intel Xeon).", "r²SCAN+rVV10 single point, 4 runs (10 atoms): from 11 s (4×4×4 k-mesh, light settings) to 17 s (3×3×3 k-mesh, spin-polarised) on 4 vCPUs (Intel Xeon), summing to 59 s.", "r²SCAN+rVV10 relaxation, 2 runs (10 atoms): 6 s (5×5×5 k-mesh, 6 steps) and 9 s (6×6×6 k-mesh, 5 steps) on 16 vCPUs.", "r²SCAN+rVV10 single point with band energies, 2 runs (10 atoms, 5×5×5 k-mesh): 16 s (bands at 11 k-points) and 20 s (bands at 29 k-points) on 4 vCPUs (Intel Xeon).", "r²SCAN+rVV10 single point with band energies (10 atoms, 5×5×5 k-mesh, bands at 96 k-points): 13 s on 16 vCPUs (Intel Xeon).", "r²SCAN+rVV10 single point with density of states (10 atoms, 4×4×4 k-mesh, 8×8×8 k-mesh for the density of states): 21 s on 4 vCPUs (Intel Xeon).", "r²SCAN+rVV10+SOC single point with density of states (10 atoms, 4×4×4 k-mesh, 8×8×8 k-mesh for the density of states): 13 s on 16 vCPUs (Intel Xeon).", "r²SCAN+rVV10+SOC single point with band energies (10 atoms, 4×4×4 k-mesh, bands at 6 k-points): 10 s on 16 vCPUs (Intel Xeon).", "Together these used 22 vCPU-minutes."]}}